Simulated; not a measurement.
{"formula": "ZnCr2S4", "space_group": "Fd-3m", "property": "shifts of the vibrations at Γ with pressure", "method": {"name": "harmonic modes at Γ, from force constants by displacements in r²SCAN, in cells with 2% less and more volume, with the shape and atoms relaxed, in the same magnetic order", "program": "The DFT code, with our own scripts for the modes and their slopes", "known_error": "We haven't tested a magnet's slopes against measurement, but in 14 insulators without moments, half of 62 measured slopes, all under 10 cm⁻¹ per GPa, were met within 0.4."}, "notes": ["A Grüneisen parameter is −d ln ν/d ln V, and a slope is that times the frequency over the bulk modulus, both at zero pressure and 0 K.", "In our tests, two codes' Grüneisen parameters differed by up to 0.15 for lines above 170 cm⁻¹, and mostly by up to 0.4 for those from 90 to 150, and none under 90 was compared. For a line near 90 cm⁻¹ that pressure softens fast, they were −5.9 and −4.4.", "Polar modes are taken at their transverse frequencies.", "The remaining notes are on the crystal's structure and ground state.", "r²SCAN can choose the wrong magnetic order, or give one to a crystal that really has none."], "caution": "The crystal's structure or ground state is in some doubt; see the notes after the results.", "structure": {"origin_choice": 2, "cell": {"a": 10.004}, "sites": [["Zn", "8a", 0.125, 0.125, 0.125], ["Cr", "16d", 0.5, 0.5, 0.5], ["S", "32e", 0.2596, 0.2596, 0.2596]], "relaxed_in": "r²SCAN", "starting_structure": "a measured one from the Crystallography Open Database"}, "values": {"highest_mode_slope_cm-1_per_GPa": 5.7, "highest_mode_gruneisen_parameter": 1.41, "least_gruneisen_parameter_of_modes_from_50_cm-1": -0.2, "modes": [{"frequency_cm-1": 130, "symmetry": "T1u", "allowed_in": "infrared", "gruneisen_parameter": 0.6, "slope_cm-1_per_GPa": 0.8, "kinetic_energy_and_motion": "Zn 54%, Cr 24%, S 22%"}, {"frequency_cm-1": 132, "symmetry": "T2g", "allowed_in": "Raman", "gruneisen_parameter": 1.2, "slope_cm-1_per_GPa": 1.6, "kinetic_energy_and_motion": "Zn 88%"}, {"frequency_cm-1": 140, "symmetry": "T2u", "allowed_in": "neither Raman nor infrared", "gruneisen_parameter": -0.2, "slope_cm-1_per_GPa": -0.2, "kinetic_energy_and_motion": "Cr 58%, S 42%"}, {"frequency_cm-1": 212, "symmetry": "Eu", "allowed_in": "neither Raman nor infrared", "gruneisen_parameter": 0.35, "slope_cm-1_per_GPa": 0.8, "kinetic_energy_and_motion": "Cr 77%, S 23%"}, {"frequency_cm-1": 245, "symmetry": "T1g", "allowed_in": "neither Raman nor infrared", "gruneisen_parameter": 1.13, "slope_cm-1_per_GPa": 2.9, "kinetic_energy_and_motion": "S 100%"}, {"frequency_cm-1": 253, "symmetry": "T1u", "allowed_in": "infrared", "gruneisen_parameter": 1.45, "slope_cm-1_per_GPa": 3.8, "kinetic_energy_and_motion": "Cr 50%, S 27%, Zn 23%"}, {"frequency_cm-1": 257, "symmetry": "Eg", "allowed_in": "Raman", "gruneisen_parameter": 1.05, "slope_cm-1_per_GPa": 2.8, "kinetic_energy_and_motion": "S 100%"}, {"frequency_cm-1": 291, "symmetry": "T2g", "allowed_in": "Raman", "gruneisen_parameter": 1.35, "slope_cm-1_per_GPa": 4.1, "kinetic_energy_and_motion": "S 94%"}, {"frequency_cm-1": 306, "symmetry": "T2u", "allowed_in": "neither Raman nor infrared", "gruneisen_parameter": 1.42, "slope_cm-1_per_GPa": 4.5, "kinetic_energy_and_motion": "S 58%, Cr 42%; stretches Cr–S"}, {"frequency_cm-1": 309, "symmetry": "Eu", "allowed_in": "neither Raman nor infrared", "gruneisen_parameter": 1.59, "slope_cm-1_per_GPa": 5.1, "kinetic_energy_and_motion": "S 77%, Cr 23%; stretches Cr–S"}, {"frequency_cm-1": 310, "symmetry": "A2u", "allowed_in": "neither Raman nor infrared", "gruneisen_parameter": 0.78, "slope_cm-1_per_GPa": 2.5, "kinetic_energy_and_motion": "Cr 78%, S 22%"}, {"frequency_cm-1": 328, "symmetry": "T1u", "allowed_in": "infrared", "gruneisen_parameter": 1.31, "slope_cm-1_per_GPa": 4.5, "kinetic_energy_and_motion": "Cr 53%, S 47%; stretches Cr–S"}, {"frequency_cm-1": 344, "symmetry": "T2g", "allowed_in": "Raman", "gruneisen_parameter": 1.73, "slope_cm-1_per_GPa": 6.2, "kinetic_energy_and_motion": "S 94%; stretches Zn–S and Cr–S"}, {"frequency_cm-1": 370, "symmetry": "T1u", "allowed_in": "infrared", "gruneisen_parameter": 1.46, "slope_cm-1_per_GPa": 5.6, "kinetic_energy_and_motion": "S 60%, Cr 38%; stretches Cr–S"}, {"frequency_cm-1": 378, "symmetry": "A2u", "allowed_in": "neither Raman nor infrared", "gruneisen_parameter": 1.69, "slope_cm-1_per_GPa": 6.6, "kinetic_energy_and_motion": "S 78%, Cr 22%; stretches Cr–S"}, {"frequency_cm-1": 386, "symmetry": "A1g", "allowed_in": "Raman", "gruneisen_parameter": 1.41, "slope_cm-1_per_GPa": 5.7, "kinetic_energy_and_motion": "S 100%; stretches Zn–S and Cr–S"}], "bulk_modulus_GPa": 96}, "measured": ["Measured: bulk modulus 96 GPa (300 K, synchrotron powder XRD in a diamond anvil cell with helium)."], "ground_state": {"method": "r²SCAN", "program": "dft", "energy_above_hull_meV_per_atom": 0, "magnetic_order": "ferromagnetic"}, "notes_on_the_results": {"notes": ["A separate calculation of its harmonic spectrum, by frozen waves, found no imaginary mode at its own wavevectors.", "The remaining notes are on the crystal's structure and ground state.", "The gap depends on the magnetic order: on the k-points of the final runs in r²SCAN, an order with opposed spins at +1.5 meV per Cr has a gap about 0.7 eV wider than the given order's.", "Without a U, the gap in r²SCAN of a compound with moments on an open d shell can be several times too narrow."]}, "run_times": {"this_property": ["r²SCAN relaxation in a fixed cell, 3 runs (14 atoms, 6×6×6 k-mesh, spin-polarised): from 10 s to 12 s (both of those: 3 steps) on 16 vCPUs (AMD EPYC), summing to 34 s.", "r²SCAN finite-difference Γ-point phonons with their ground state, 3 runs (14 atoms, 5×5×5 k-mesh, spin-polarised): 48 to 69 s each on 16 vCPUs (AMD EPYC), summing to 2.9 min.", "Together these used 55 vCPU-minutes."]}}